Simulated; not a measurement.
{"formula": "AgScSnTe3", "space_group": "P2_1/m", "property": "spin–orbit splittings at the band edges", "method": {"name": "r²SCAN with spin–orbit coupling", "program": "dft", "known_error": "In our tests on 11 semiconductors with no atom heavier than tellurium, r²SCAN's split-off energies were typically 5% under the measured ones (in Carrier and Wei, arXiv:cond-mat/0403409), while its gaps are usually too narrow, and its spin splittings have had only one test against measurement (Sakano et al., arXiv:1205.3005)."}, "notes": ["The bands, and so the gap, were made self-consistent with spin–orbit coupling, with no atom moved.", "The crystal has an inversion, which with time reversal keeps every level twofold, so no band's spins are split.", "Coordinates of k are in the reciprocal axes of the conventional cell.", "The remaining notes are on the crystal's structure and ground state.", "r²SCAN+rVV10 puts Cu's and Ag's filled d levels too high, so such a compound's gap is typically 0.6 to 1.1 eV too narrow, and can close.", "With spin–orbit coupling a gap in r²SCAN+rVV10 is usually too narrow, so it needn't be nearer the real one than the gap without."], "structure": {"cell": {"a": 8.462, "b": 4.213, "c": 9.725, "beta": 104.8}, "sites": [["Ag", "2e", 0.0829, 0.25, 0.0854], ["Sc", "2e", 0.6811, 0.25, 0.6724], ["Sn", "2e", 0.2055, 0.25, 0.7554], ["Te", "2e", 0.0932, 0.25, 0.3714], ["Te", "2e", 0.5694, 0.25, 0.3566], ["Te", "2e", 0.7211, 0.25, 0.9815]], "relaxed_in": "r²SCAN+rVV10", "starting_structure": "a calculated one from the Alexandria database"}, "values": {"r²SCAN_gap_without_the_coupling_eV": 0.7, "r²SCAN_gap_with_the_coupling_eV": 0.57, "valence_top_at": "near k = (0.25, 0, −0.56)", "conduction_bottom_at": "near k = (0, 0.48, 0)", "valence_spin_splitting_meV": 0, "valence_spin_splitting_coefficient_α_eV_Å": 0, "conduction_spin_splitting_meV": 0, "conduction_spin_splitting_coefficient_α_eV_Å": 0}, "ground_state": {"method": "r²SCAN+rVV10", "program": "dft", "energy_above_hull_meV_per_atom": 51, "magnetic_order": "none"}, "notes_on_the_results": {"notes": ["Without the coupling, neither edge is a threefold level that lies clear of the other bands, so no split-off energy is given."]}, "run_times": {"this_property": ["r²SCAN single point, 2 runs (12 atoms): 12 s (30 k-points) and 27 s (120 k-points) on 4 vCPUs (AMD EPYC).", "r²SCAN single point with band energies, 3 runs (12 atoms, 72 k-points): from 10 s (bands at 51 k-points) to 17 s (bands at 137 k-points) on 16 vCPUs (AMD EPYC), summing to 39 s.", "r²SCAN+SOC single point with band energies (12 atoms, 48 k-points, with a search for the band edges over many further k-points): 37 s on 16 vCPUs (AMD EPYC).", "Together these used 23 vCPU-minutes."]}}